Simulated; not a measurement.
{"formula": "BaPdWO6", "space_group": "P312", "property": "Pockels effect", "method": {"name": "r²SCAN perturbation theory for χ⁽²⁾, the Raman tensors, the Born charges and the vibrations at Γ, in a clamped cell at 0 K and at low optical frequency", "program": "The DFT code, with our own scripts for combining those by Veithen, Gonze and Ghosez's formula", "known_error": "In our tests on ten bulk crystals with gaps over 1.5 eV in r²SCAN, a main entry was typically 16% from the measured one and 0.6 to 1.3 times it, but three or four times off against films of AlN and GaN, and other entries were rougher."}, "notes": ["r is in Voigt's notation, with x along a and z along c. Symmetry gives the entries that aren't listed, and all change sign in the inverted crystal.", "Each largest value is over all polarisations of the light and directions of the field. The field's sense, which isn't given, is the one that makes r positive, and its parts' signs follow that.", "A field E changes the refractive index n by −n³rE/2.", "A direction in square brackets is a lattice vector's.", "The values leave out spin–orbit coupling.", "The remaining notes are on the crystal's structure and ground state.", "In our tests on compounds of Rh, Ir, Pd, Pt or Au with oxygen or a halogen, the gap in r²SCAN was typically 30 to 50% narrower than HSE06's, which may itself be too wide."], "values": {"largest_r_pm_per_V": 1.85, "largest_n3r_pm_per_V": 24.3, "largest_n3r_over_the_permittivity_along_the_field_pm_per_V": 1.46, "of_the_largest_r": {"light_polarised": "at θ = 67° from z and φ = 60° from x", "field": "along [1 −1 0]", "electrons_part_pm_per_V": -0.34, "ions_part_pm_per_V": 2.19, "clamped_permittivity_along_the_field": 16.6, "vibrations_that_give_most": [{"frequency_cm-1": 473, "part_pm_per_V": 1.03, "kinetic_energy": "79% on O and 19% on Pd"}, {"frequency_cm-1": 604, "part_pm_per_V": 0.54, "kinetic_energy": "95% on O"}, {"frequency_cm-1": 258, "part_pm_per_V": -0.38, "kinetic_energy": "41% on O, 39% on W and 21% on Pd"}]}, "of_the_largest_n3r": {"light_polarised": "at θ = 78° from z and φ = 60° from x", "field": "along [1 −1 0]", "refractive_index": 2.391, "r_pm_per_V": 1.78, "electrons_part_pm_per_V": -0.38, "ions_part_pm_per_V": 2.16, "vibrations_that_give_most": [{"frequency_cm-1": 473, "part_pm_per_V": 0.95, "kinetic_energy": "79% on O and 19% on Pd"}, {"frequency_cm-1": 258, "part_pm_per_V": -0.46, "kinetic_energy": "41% on O, 39% on W and 21% on Pd"}]}, "r_pm_per_V": {"r22": 1.52, "r41": -0.78}, "electrons_parts_pm_per_V": {"r22": -0.4, "r41": 0.0}, "ions_parts_pm_per_V": {"r22": 1.92, "r41": -0.78}, "refractive_indices_for_light_polarised": {"across c": 2.431, "along c": 1.843}}, "structure": {"cell": {"a": 5.256, "c": 5.719}, "sites": [["Ba", "1a", 0, 0, 0], ["Pd", "1d", "1/3", "2/3", 0.5], ["W", "1f", "2/3", "1/3", 0.5], ["O", "6l", 0.3895, 0.0112, 0.6897]], "relaxed_in": "r²SCAN", "starting_structure": "a calculated one from the Alexandria database"}, "ground_state": {"method": "r²SCAN", "program": "dft", "energy_above_hull_meV_per_atom": 79, "magnetic_order": "none"}, "notes_on_the_results": {"notes": ["The electrons' response keeps r²SCAN's own gap, which is about 2.0 eV on its k-mesh, though a mesh can miss the band edges. The cell is clamped, as above its acoustic resonances, so the part that a piezoelectric strain adds is left out.", "The ratio of n³r to the clamped permittivity along the field is largest for about the same light and field as n³r. That permittivity is 16.6."]}, "run_times": {"this_property": ["r²SCAN DFPT Raman tensors and χ⁽²⁾ with their ground state (9 atoms, 100 k-points, further k-points of its own for the field's response): 49 s on 16 vCPUs (Intel Xeon).", "r²SCAN DFPT Γ-point phonons, permittivity and Born charges with their ground state (9 atoms, 5×5×5 k-mesh, further k-points of its own for the field's response): 38 s on 16 vCPUs (Intel Xeon).", "Together these used 23 vCPU-minutes."]}}